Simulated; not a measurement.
{"formula": "KLiMnI4", "space_group": "I-4", "property": "magnetic ordering temperature, exchange couplings and magnons", "method": {"name": "r²SCAN+U+rVV10 (U = 1.7 eV on Mn) fit to collinear orders' energies, with a classical Monte Carlo", "program": "The DFT code and UppASD 6.0.2", "known_error": "On oxides and fluorides with a U it was mostly too low, and came within a quarter of the measured ordering temperature for 7 of 9 in our first test but only 1 of 11 in a second, where it gave 0.1 to 2 times the measured one, and it was far too high for a ferromagnetic iodide."}, "notes": ["These values belong to the calculated collinear order, which may well not be the real one, and another order would have others.", "The couplings are from the energies of collinear orders, with the relaxed crystal held. 12 runs were made, in cells of up to 28 atoms. The k-meshes have 12 to 27 points.", "The model leaves out anisotropy, which can hold a collinear order against a small gain.", "The Curie–Weiss temperature is much rougher than an ordering temperature, and can have the wrong sign where couplings compete.", "A coupling's neighbours are the number of such pairs that an atom of its first site has, on average.", "With the same couplings, quantum spins S would have mean-field and Curie–Weiss temperatures (S + 1)/S times as large as these classical ones.", "With a U the couplings and magnons may still be too strong. Classical spins order too low, which can hide that in the temperature.", "The values leave out spin–orbit coupling.", "The remaining notes are on the crystal's structure and ground state.", "In our tests on five chlorides and bromides, the gap in r²SCAN with a U was up to 1.5 eV too narrow.", "With spin–orbit coupling a gap in r²SCAN+U+rVV10 is usually too narrow, so it needn't be nearer the real one than the gap without.", "r²SCAN+U+rVV10 can choose the wrong magnetic order, or give one to a crystal that really has none."], "caution": "Some of these results are doubtful; see the notes after them.", "structure": {"cell": {"a": 7.753, "c": 9.063}, "sites": [["K", "2a", 0, 0, 0], ["Li", "2b", 0, 0, 0.5], ["Mn", "2c", 0, 0.5, 0.25], ["I", "8g", 0.1984, 0.2254, 0.3436]], "relaxed_in": "r²SCAN+U+rVV10 (U = 1.7 eV on Mn)", "starting_structure": "a calculated one from the Alexandria database"}, "values": {"neel_temperature_K": null, "mean_field_temperature_K": null, "curie_weiss_temperature_K": -6.0, "model_keeps_the_order": false, "magnon_bandwidth_meV": null, "mean_spins_with_what_they_induce_μB": {"Mn": 5.0}, "chief_couplings": [{"pair": "Mn–Mn", "distance_Å": 7.11, "neighbours": 8, "spins": "half opposed", "J_meV": -0.12}, {"pair": "Mn–Mn", "distance_Å": 7.75, "neighbours": 4, "spins": "opposed", "J_meV": -0.14}, {"pair": "Mn–Mn", "distance_Å": 9.06, "neighbours": 2, "spins": "parallel", "J_meV": -0.01}]}, "ground_state": {"method": "r²SCAN+U+rVV10", "program": "dft", "energy_above_hull_meV_per_atom": 58, "magnetic_order": "antiferromagnetic"}, "notes_on_the_results": {"notes": ["They are fitted to E = −Σ J e·e over pairs of unit vectors, so a positive J favours parallel spins. There are 3 couplings, out to 9.1 Å, which take in those of longer bonds. The fit misses the energies by 0.00 meV per spin, where those energies span 1.1 meV per spin.", "All of one atom's couplings add up to: Mn +0.54 meV. In such a sum each counts as positive where it favours this order. In the model, parallel spins lie 1.1 meV per spin above this order, with the structure held.", "Cooled in UppASD, the model ends in another collinear order, 0.01 meV per spin below this order. That gain is 4.3% of the cooled state's energy. In that state the Mn–Mn pairs at 7.11 Å that are opposed in this order have a mean cosine of 0.00, and the Mn–Mn pairs at 7.11 Å that are parallel in this order have a mean cosine of 0.00.", "In a classical Monte Carlo (UppASD) the cooled state orders at 0.98 K, against 2.2 K in mean field. Since that state isn't the collinear order that was calculated, neither of its temperatures is given as a value.", "The remaining notes are on the crystal's structure and ground state.", "The crystal's relaxation moved far from the starting structure.", "The spins lie 7.1 Å or more apart and hardly couple, so they would be paramagnetic at all but the lowest temperatures."]}, "run_times": {"this_property": ["r²SCAN+U+rVV10 single point, 10 runs (spin-polarised): from 10 s (14 atoms, 18 k-points) to 33 s (28 atoms, 18 k-points) on 16 vCPUs (Intel Xeon), summing to 3.4 min.", "r²SCAN+U+rVV10 single point, 2 runs (14 atoms, 3×3×3 k-mesh, spin-polarised): 23 to 28 s each on 4 vCPUs (Intel Xeon).", "UppASD, classical Heisenberg Monte Carlo temperature scan with the model's ground state (2 spins and 14 couplings per cell, supercells of some thousands of spins): 22 s on 16 vCPUs (AMD EPYC).", "Together these used 63 vCPU-minutes."]}}